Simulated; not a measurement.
{"material": "KRh2P2", "space_group": "I4/mmm (139)", "method": "Plane-wave PAW DFT in our DFT code, on a perfect, fully ordered crystal, which may really be disordered, or stable only at another pressure or temperature. The main method, r²SCAN, relaxed it at 0 K within its space group, and searched its primitive cell for a lower electronic or magnetic state. Its Fermi surface is in r²SCAN, PBEsol, LAK (the meta-GGA of Lebeda, Aschebrock and Kümmel), HSE06 and r²SCAN with spin–orbit coupling, all from that structure and any moments, with no further search. Spin–orbit coupling is left out unless it's named. The interpolated bands were cut into sheets at a row of energies, for a thermal mean at 295 K, and Chambers's formula was summed over the electrons' semiclassical orbits on them, without magnetic breakdown. Except in any section on phonons, the scattering isn't calculated. Every state is assumed to have either the same mean free path λ or the same relaxation time, whose size then cancels from the weak-field Hall coefficient. The Hall tensors for assumed scattering in r²SCAN, PBEsol, LAK, HSE06 and r²SCAN with spin–orbit coupling, at 295 and 0 K, and any bands' parts of them, come instead from further runs, in which our own code summed the weak-field limit of Chambers's formula over the sheets' triangles, with no orbits. Those sheets were cut at the usual accuracy.", "definitions": "The Hall tensor R is that of E = (R B) × J, and is negative for electrons. Its mean is a third of its trace. The Hall density is 1/|eR|, from that mean, and counts the carriers only for a single round pocket. ρλ is the resistivity times an equal path, and its mean is that of the mean conductivity. The Hall mobility is the size of the mean R over the mean resistivity, so in an anisotropic metal it mixes directions. It's left out where the anisotropy is extreme, or puts it above the mobility for every choice of axes. The ballistic conductance is per area of the named plane. x lies along a, y in the plane of a and b, and z at right angles to both.", "tests": "Our tests, as shares of a Hall tensor's largest component (or of 0.5e-10 m³/C, if that is more), for assumed scattering: in the main method, finer meshes and sheets moved about 4,000 metals' tensors at 0 K by a median 0.3%, about one in 100 by over 10%, and the worst by 56%. Our own sum over the triangles stands in for the orbits where the usual sheets failed, where ρλ differs over tenfold between directions, or where the tensors at 0 and 295 K lie very far apart. In PBEsol, VASP with BoltzTraP2 repeated 131 cells of up to 8 atoms within a median 2.5% for equal paths and 5% for equal times, though a tenth were over about 20% off, and the worst 73%. The finer settings moved the mean transverse magnetoresistance at 100 T nm by a median 0.3% of itself and up to 20%, where it's over 0.001%. HSE06's k-mesh is twice as coarse as the others', and neither it nor the phonons' meshes were tested.", "lab_check": "Our Hall coefficients missed their lab check, which was fixed beforehand for equal paths. In 15 nonmagnetic compounds at room temperature, two of them silicides and none an aluminide, the main method's differed from the measured ones by a median 59%, with one sign wrong, and 5 of 14 elements' signs were wrong too. For equal times the compounds' differed by 57%, with no sign wrong. With the phonons' own scattering they differed by 39%, with no sign wrong, in the 14 that gave a value. Most of the measurements are of films or were read off figures, and three doubtful ones were left out. Other studies of three of our worst misses, which we looked for only afterwards, differ from those used by up to tenfold and lie nearer to ours, so these figures may overstate our errors up to twofold.", "series": ["Crystals in I4/mmm with 2 P, 2 Rh and 1 X in the primitive cell: Hall coefficients"], "doubts": ["Some of these results are doubtful; see the notes after them."], "with_the_phonons'_scattering": "Its phonons weren't calculated, so its stability is unchecked too.", "Hall_coefficient_at_295_K_for_assumed_scattering_1e-10_m3_C": {"r²SCAN": {"equal_mean_free_paths": {"field along a": -4.81, "field along c": -7.28, "mean": -5.63}, "equal_relaxation_times": {"field along a": 1.3, "field along c": -5.09, "mean": -0.829}}, "PBEsol": {"equal_mean_free_paths": {"field along a": -7.26, "field along c": -7.31, "mean": -7.28}, "equal_relaxation_times": {"field along a": -1.36, "field along c": -5.12, "mean": -2.61}}, "LAK": {"equal_mean_free_paths": {"field along a": -3.24, "field along c": -7.25, "mean": -4.58}, "equal_relaxation_times": {"field along a": 1.85, "field along c": -5.09, "mean": -0.465}}, "HSE06": {"equal_mean_free_paths": {"field along a": -5.12, "field along c": -7.9, "mean": -6.05}, "equal_relaxation_times": {"field along a": 1.45, "field along c": -5.77, "mean": -0.956}}, "r²SCAN with spin–orbit coupling": {"equal_mean_free_paths": {"field along a": -3.89, "field along c": -7.29, "mean": -5.02}, "equal_relaxation_times": {"field along a": 1.69, "field along c": -5.27, "mean": -0.628}}}, "its_mean_for_equal_paths": {"sign": "All 5 methods with a value have it negative, though they share that assumption.", "range_across_methods_1e-10_m3_C": 2.7, "as_percent_of_their_mean_size": 47.0}, "from_that_mean": {"r²SCAN": {"sign": "as of electrons", "Hall_density_1e22_per_cm3": 1.11, "Hall_density_per_atom": 0.222, "Hall_mobility_for_each_nm_of_path_cm2_V_s": 2.33}, "PBEsol": {"sign": "as of electrons", "Hall_density_1e22_per_cm3": 0.858, "Hall_density_per_atom": 0.172, "Hall_mobility_for_each_nm_of_path_cm2_V_s": 3.05}, "LAK": {"sign": "as of electrons", "Hall_density_1e22_per_cm3": 1.36, "Hall_density_per_atom": 0.273}, "HSE06": {"sign": "as of electrons", "Hall_density_1e22_per_cm3": 1.03, "Hall_density_per_atom": 0.207, "Hall_mobility_for_each_nm_of_path_cm2_V_s": 2.4}, "r²SCAN with spin–orbit coupling": {"sign": "as of electrons", "Hall_density_1e22_per_cm3": 1.24, "Hall_density_per_atom": 0.249}}, "by_band_in_r²SCAN_for_equal_paths": {"about": "The bands near the Fermi level, upwards in energy, but for those with next to no part. Two that a screw axis sticks together on a face of the zone count as one.", "bands": [{"percent_of_the_conductivity": 59.5, "part_of_the_mean_Hall_coefficient_1e-10_m3_C": -2.62}, {"percent_of_the_conductivity": 40.5, "part_of_the_mean_Hall_coefficient_1e-10_m3_C": -3.02}]}, "magnetoresistance": {"about": "The rise of the resistivity in a field, in % and to no finer than 0.001, for equal paths. It depends only on the field times the path. A mean is over fields and currents along x, y and z. These values have no lab check.", "transverse_mean": {"r²SCAN": {"100 T nm": 0.78, "1000 T nm": 29.0}, "PBEsol": {"100 T nm": 0.87, "1000 T nm": 38.0}, "LAK": {"100 T nm": 0.61, "1000 T nm": 27.0}, "HSE06": {"100 T nm": 0.76, "1000 T nm": 29.0}, "r²SCAN with spin–orbit coupling": {"100 T nm": 0.66, "1000 T nm": 28.0}}, "longitudinal_mean": {"r²SCAN": {"100 T nm": 0.34, "1000 T nm": 14.0}, "PBEsol": {"100 T nm": 0.26, "1000 T nm": 10.0}, "LAK": {"100 T nm": 0.35, "1000 T nm": 15.0}, "HSE06": {"100 T nm": 0.27, "1000 T nm": 14.0}, "r²SCAN with spin–orbit coupling": {"100 T nm": 0.29, "1000 T nm": 14.0}}, "in_r²SCAN_at_100_T_nm": {"field along x": {"current along x": 0.023, "current along y": 0.031, "current along z": 2.0}, "field along y": {"current along x": 0.031, "current along y": 0.023, "current along z": 2.0}, "field along z": {"current along x": 0.32, "current along y": 0.32, "current along z": 0.96}}}, "Fermi_surface": {"r²SCAN": {"rho_lambda_1e-16_ohm_m2": {"along a": 16.6, "along c": 321.0, "mean": 24.2}, "mean_speed_1e5_m_s": 6.09, "ballistic_conductance_1e15_S_m2": {"(001)": 0.0712, "(100)": 0.39, "(110)": 0.384, "(101)": 0.374, "(111)": 0.376}}, "PBEsol": {"rho_lambda_1e-16_ohm_m2": {"along a": 16.5, "along c": 212.0, "mean": 23.8}, "mean_speed_1e5_m_s": 5.77, "ballistic_conductance_1e15_S_m2": {"(001)": 0.0846, "(100)": 0.393, "(110)": 0.386, "(101)": 0.378, "(111)": 0.379}}, "LAK": {"rho_lambda_1e-16_ohm_m2": {"along a": 16.6, "along c": 359.0, "mean": 24.3}, "mean_speed_1e5_m_s": 6.12, "ballistic_conductance_1e15_S_m2": {"(001)": 0.0685, "(100)": 0.39, "(110)": 0.384, "(101)": 0.374, "(111)": 0.376}}, "HSE06": {"rho_lambda_1e-16_ohm_m2": {"along a": 17.3, "along c": 306.0, "mean": 25.2}, "mean_speed_1e5_m_s": 7.19, "ballistic_conductance_1e15_S_m2": {"(001)": 0.073, "(100)": 0.379, "(110)": 0.363, "(101)": 0.363, "(111)": 0.356}}, "r²SCAN with spin–orbit coupling": {"rho_lambda_1e-16_ohm_m2": {"along a": 16.6, "along c": 346.0, "mean": 24.3}, "mean_speed_1e5_m_s": 6.03, "ballistic_conductance_1e15_S_m2": {"(001)": 0.0691, "(100)": 0.389, "(110)": 0.382, "(101)": 0.374, "(111)": 0.375}}}, "at_0_K": {"Hall_coefficient_1e-10_m3_C": {"r²SCAN": {"equal_mean_free_paths": {"field along a": -4.97, "field along c": -7.28, "mean": -5.74}, "equal_relaxation_times": {"field along a": 1.68, "field along c": -5.1, "mean": -0.585}}}, "largest_change_of_a_component_with_finer_meshes_and_sheets_in_r²SCAN": {"equal_mean_free_paths": {"1e-10_m3_C": 0.002, "percent_of_the_largest_component": 0.0}, "equal_relaxation_times": {"1e-10_m3_C": 0.008, "percent_of_the_largest_component": 0.2}}}, "copper_calculated_likewise": {"Hall_coefficient_at_295_K_1e-10_m3_C": {"with_the_phonons'_scattering": {"r²SCAN": -0.399, "PBEsol": -0.389, "RPBE": -0.477}, "equal_mean_free_paths": {"r²SCAN": -0.357, "PBEsol": -0.358, "LAK": -0.35, "HSE06": -0.375}, "equal_relaxation_times": {"r²SCAN": -0.452, "PBEsol": -0.453, "LAK": -0.444, "HSE06": -0.472}}, "transverse_magnetoresistance_at_100_T_nm_percent": {"r²SCAN": 0.027, "PBEsol": 0.027, "LAK": 0.027, "HSE06": 0.028}}, "structure_in_r²SCAN": {"conventional_cell": {"lengths_A": [3.9021, 3.9021, 13.152], "angles_deg": [90.0, 90.0, 90.0]}, "primitive_vectors_A": [[-1.9511, 1.9511, 6.576], [1.9511, -1.9511, 6.576], [1.9511, 1.9511, -6.576]], "fractional_sites": [["K", 0.0, 0.0, 0.0], ["Rh", 0.75, 0.25, 0.5], ["Rh", 0.25, 0.75, 0.5], ["P", 0.3463, 0.3463, 0.0], ["P", 0.6537, 0.6537, 0.0]]}, "notes_on_the_results": {"doubts": ["In HSE06 the program warned of a possible lower state, with a gap or unpaired spins, though true metals can get that warning too. None was searched for.", "For a field along at least one axis, the Hall coefficient's sign depends on the scattering.", "In r²SCAN its ρλ differs 19-fold between directions, so a polycrystal's Hall coefficient can lie far from this mean.", "In LAK and r²SCAN with spin–orbit coupling it conducts so poorly in some direction that the Hall components with the current or the Hall voltage along it, and so their mean, may be numerically unsure."]}, "run_times": ["r²SCAN relaxation of the crystal, with a search for lower electronic states, in our DFT code (5 atoms): 227 s on 32 vCPUs (AMD EPYC).", "r²SCAN Fermi sheets at 295 K, with their orbits in a magnetic field, in our DFT code (5 atoms): 44 s on 16 vCPUs (Intel Xeon).", "r²SCAN Fermi sheets at 0 K, with their orbits in a magnetic field, in our DFT code, 2 runs (5 atoms): 15 to 40 s each on 16 vCPUs (AMD EPYC).", "PBEsol Fermi sheets at 295 K, with their orbits in a magnetic field, in our DFT code (5 atoms): 22 s on 16 vCPUs (AMD EPYC).", "LAK Fermi sheets at 295 K, with their orbits in a magnetic field, in our DFT code (5 atoms): 40 s on 16 vCPUs (Intel Xeon).", "HSE06 Fermi sheets at 295 K, with their orbits in a magnetic field, in our DFT code (5 atoms): 97 s on 16 vCPUs (Intel Xeon).", "r²SCAN with spin–orbit coupling Fermi sheets at 295 K, with their orbits in a magnetic field, in our DFT code (5 atoms): 120 s on 16 vCPUs (Intel Xeon).", "r²SCAN Fermi sheets at 295 K, for the sum over their triangles, in our DFT code (5 atoms): 56 s on 16 vCPUs (AMD EPYC).", "PBEsol Fermi sheets at 295 K, for the sum over their triangles, in our DFT code (5 atoms): 33 s on 16 vCPUs (AMD EPYC).", "LAK Fermi sheets at 295 K, for the sum over their triangles, in our DFT code (5 atoms): 105 s on 16 vCPUs (Intel Xeon).", "HSE06 Fermi sheets at 295 K, for the sum over their triangles, in our DFT code (5 atoms): 184 s on 16 vCPUs (Intel Xeon).", "r²SCAN with spin–orbit coupling Fermi sheets at 295 K, for the sum over their triangles, in our DFT code (5 atoms): 231 s on 16 vCPUs (Intel Xeon).", "r²SCAN Fermi sheets at 0 K, for the sum over their triangles, in our DFT code (5 atoms): 41 s on 16 vCPUs (AMD EPYC)."]}